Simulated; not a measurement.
{"formula": "NaTlFeBr5", "space_group": "C2/c", "property": "electric field gradients and quadrupole couplings", "method": {"name": "r²SCAN+U+rVV10 (U = 2.5 eV on Fe)", "program": "dft", "known_error": "In our tests on 74 crystals, none a known magnet or with a U, 83 quadrupole couplings lay typically 10% from the measured ones, but small ones can be far off, and in four salts with nearly degenerate d orbitals Fe's Mössbauer splittings were mostly 1.6 to 3 times too large."}, "notes": ["The gradients are for atoms at rest. Vzz is the tensor's principal value of largest size. A coupling is the size of eQVzz/h, for the isotope's tabulated quadrupole moment Q (Stone, IAEA, INDC(NDS)-0833, 2021). A site's number counts its element's sites in the structure's order.", "Spin–orbit coupling is left out, which can move the gradients at and beside Tl. In our tests it moved some heavy elements' by next to nothing, and Bi's in Bi₂Se₃ by over half.", "We haven't compared a gradient at Tl with measurement, so the known error doesn't cover it.", "The gradients are those of the magnetic state, whose order, uneven filling of the orbitals or slight distortion can give a site a gradient or an asymmetry that the structure's symmetry forbids. Where it makes a site's atoms differ, the largest is given. An NQR line leaves out the hyperfine field of that order, which would split it.", "The remaining notes are on the crystal's structure and ground state.", "In our tests on five chlorides and bromides, the gap in r²SCAN with a U was up to 1.5 eV too narrow.", "r²SCAN+U+rVV10 can choose the wrong magnetic order, or give one to a crystal that really has none."], "caution": "Some of these results are doubtful; see the notes after them.", "values": {"sites": {"Na": {"Vzz_1e21_V_per_m2": -1.92, "asymmetry": 0.06, "isotope": "23Na", "quadrupole_coupling_size_MHz": 4.83, "highest_NQR_line_MHz": 2.42}, "Tl": {"Vzz_1e21_V_per_m2": -21.2, "asymmetry": 0.5}, "Fe": {"Vzz_1e21_V_per_m2": -1.6, "asymmetry": 0.74}, "Br1": {"Vzz_1e21_V_per_m2": 8.27, "asymmetry": 0.83, "Vzz_axis": "along b (towards a neighbouring Tl)", "isotope": "79Br", "quadrupole_coupling_size_MHz": 61.7, "highest_NQR_line_MHz": 34.2}, "Br2": {"Vzz_1e21_V_per_m2": 21.4, "asymmetry": 0.06, "Vzz_axis": "towards a neighbouring Fe", "isotope": "79Br", "quadrupole_coupling_size_MHz": 160, "highest_NQR_line_MHz": 79.9}, "Br3": {"Vzz_1e21_V_per_m2": 20.8, "asymmetry": 0.07, "Vzz_axis": "towards a neighbouring Fe", "isotope": "79Br", "quadrupole_coupling_size_MHz": 155, "highest_NQR_line_MHz": 77.5}}}, "structure": {"cell": {"a": 9.514, "b": 12.628, "c": 9.616, "beta": 113.82}, "sites": [["Na", "4a", 0, 0, 0], ["Tl", "4e", 0, 0.3311, 0.25], ["Fe", "4e", 0, 0.6728, 0.25], ["Br", "4e", 0, 0.0946, 0.25], ["Br", "8f", 0.1253, 0.2202, 0.6334], ["Br", "8f", 0.1714, 0.4329, 0.9481]], "relaxed_in": "r²SCAN+U+rVV10 (U = 2.5 eV on Fe)", "starting_structure": "a calculated one from the Alexandria database"}, "ground_state": {"method": "r²SCAN+U+rVV10", "program": "dft", "energy_above_hull_meV_per_atom": 63, "magnetic_order": "antiferromagnetic"}, "notes_on_the_results": {"notes": ["By Löwdin's projections, Br1's p orbital along the axis of Vzz holds 1.80 electrons, and the two across it 1.92 each on average; Br2's p orbital along the axis of Vzz holds 1.71 electrons, and the two across it 1.88 each on average; Br3's p orbital along the axis of Vzz holds 1.71 electrons, and the two across it 1.88 each on average. These counts move charge from anions to cations, so they compare only between sites with like neighbours, and to about 0.03 electron. In our tests an imbalance of under 0.2 electron followed the gradient poorly.", "Where the asymmetry is near 1, Vzz's sign and axis say little."]}, "run_times": {"this_property": ["r²SCAN+U+rVV10 single point with electric field gradients (32 atoms, 48 k-points, spin-polarised): 2.1 min on 16 vCPUs (Intel Xeon).", "r²SCAN+U+rVV10 single point (32 atoms, 48 k-points, spin-polarised): 3.7 min on 16 vCPUs (Intel Xeon).", "Together these used 93 vCPU-minutes."]}}